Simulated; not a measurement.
{"formula": "La9In5S21", "space_group": "R3", "property": "Bader charges", "method": {"name": "r²SCAN, with Bader's analysis of the density", "program": "our DFT code", "known_error": "In our tests on over 100 crystals, our DFT code's and VASP's mean charges of an element differed by 0.01 e in the median, and by about 0.3 e at most, in perchlorates, where our DFT code's match a calculation with all the electrons."}, "notes": ["Sites are numbered by element in the order of the structure's list, and are given only where an element's atoms differ by 0.05 e or more.", "A Bader charge is not an oxidation state: in a salt it's usually smaller, and in an alloy it also counts how the atoms share the space.", "Our own script averages the atoms' charges, and gives any maximum of the density on a bond between two like atoms of a non-metal or metalloid to those atoms.", "The remaining notes are on the crystal's structure and ground state.", "The gap in r²SCAN is typically 20 to 30% too narrow, by our tests."], "values": {"mean_charges_e": {"La": 1.97, "In": 1.34, "S": -1.16}, "charges_of_unlike_sites_e": {"S1": -1.14, "S2": -1.14, "S3": -1.18, "S4": -1.2, "S5": -1.22, "S6": -1.14, "S7": -1.13, "S8": -1.13, "S9": -1.21, "S10": -1.18, "S11": -1.21, "S12": -1.13, "S13": -1.14, "S14": -1.13}, "mean_basin_volumes_Å3": {"La": 21.1, "In": 16.3, "S": 28.4}}, "structure": {"cell": {"a": 17.764, "c": 19.069}, "sites": [["La", "9b", 0.0226, 0.196, 0], ["La", "9b", 0.0272, 0.204, 0.3236], ["La", "9b", 0.0314, 0.2035, 0.6584], ["La", "9b", 0.1567, 0.6934, 0.4877], ["La", "9b", 0.1586, 0.6938, 0.8301], ["La", "9b", 0.162, 0.695, 0.1645], ["In", "3a", 0, 0, 0.2174], ["In", "3a", 0, 0, 0.4061], ["In", "3a", 0, 0, 0.714], ["In", "3a", 0, 0, 0.9025], ["In", "9b", -0.0062, 0.6637, 0.3518], ["In", "9b", 0.0007, 0.33, 0.8518], ["S", "9b", 0.0015, 0.3357, 0.392], ["S", "9b", -0.0005, 0.6662, 0.8921], ["S", "9b", 0.0146, 0.1317, 0.4689], ["S", "9b", 0.0141, 0.1236, 0.8034], ["S", "9b", 0.0159, 0.1337, 0.1511], ["S", "9b", 0.0122, 0.5472, 0.4067], ["S", "9b", 0.0206, 0.5505, 0.7444], ["S", "9b", 0.0247, 0.5592, 0.0734], ["S", "9b", 0.1237, 0.109, 0.3071], ["S", "9b", 0.1297, 0.1184, 0.9664], ["S", "9b", 0.1353, 0.1173, 0.6483], ["S", "9b", 0.1311, 0.3455, 0.9108], ["S", "9b", 0.1365, 0.3544, 0.5729], ["S", "9b", 0.1324, 0.3567, 0.2409]], "relaxed_in": "r²SCAN", "starting_structure": "a calculated one from the Materials Project"}, "ground_state": {"method": "r²SCAN", "program": "our DFT code", "energy_above_hull_meV_per_atom": 4, "magnetic_order": "none"}, "run_times": {"this_property": ["Our DFT code, r²SCAN single point with Bader charges (70 atoms, 3×3×3 k-mesh): 99 s on 16 vCPUs (Intel Xeon)."]}}